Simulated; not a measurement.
{"material": "amorphous SiO₂/largely crystalline HfO₂ with an oxide layer of Y, at 3.6×10¹⁴ cations/cm²", "family": "thinner and thicker dipole layers between amorphous silica and largely crystalline hafnia", "design": {"dopant": "Y", "codopant": null, "share": 50, "cations": 4}, "added_cations_1e14_per_cm2": {"Y": 3.63}, "method": "Learned potentials made this structure. NEP89 quenched the two films, and PET-MAD relaxed them, and then, with every mass set to 25 u, melted the middle of the stack at 5000 K, held it at 3200 K for 4.5 ps, cooled it to 1400 K in 9 ps and then to 100 K, and relaxed it. r²SCAN at 500 eV (PAW, Γ point, dipole correction) then relaxed it for up to 12 steps, towards 0.12 eV/Å. Atoms tagged 0 stayed where the potentials put them, and those tagged 2 moved as one body. The undoped stacks' and crystalline oxides' values were calculated beforehand in the DFT code, with the same PAW files. A threshold shift is the vacuum step of a blank, which is the same stack with a layer of HfO₂, less this stack's. The blank's layer has as many cations as this one. What HSE06 adds to the blank is taken from a blank with eight. No cell was tested for whether bonds still join the silica to the hafnia.", "check_against_measurements": "At this dose the method failed its check. With La, Al and Y, mean shifts from the blank were 0.165 V off, where predicting no shift gives 0.166, though the three came out in the measured order. From the stack with no layer, which wasn't the check's zero, they were 0.05 V off. The measured values were interpolated or scaled from other doses, and the other elements and quantities are unchecked at this one. Measured with Y alone, in other stacks: −0.14 V for 0.1 nm of its oxide, and −0.22 V for 0.7 nm (Zheng et al., IEEE Transactions on Electron Devices, 2022).", "limits": "There is no silicon channel, gate metal or fixed charge, and the layer was put at the interface by hand. The potentials have no explicit long-range electrostatics. PET-MAD's energies favour large dipoles more than r²SCAN's do, so it probably exaggerates differences between layers. The slab's free faces can set its gap. The melt's height is fixed by an assumed volume for each oxide, which the added thickness mostly repeats.", "note": "This is one small glass. Its step scatters from glass to glass by 0.6 to 1.2 V, depending on the layer, so only the mean of many is a prediction. A state's shares are as the DFT code divides it among the atoms, and another division would give other shares.", "zero_of_the_shifts": "The blank only adds HfO₂ to HfO₂, which should shift nothing, yet its vacuum step lies 0.21 ± 0.05 V from that of the stack with no layer, for an unknown cause. So the zero of these shifts is unsure by about that much, and those from the blank were mostly more negative than the measured ones. This layer's mean shift is negative from the blank and positive from the stack with no layer, so the calculation doesn't show which way it moves a threshold.", "threshold_shift_of_all_cells_V": {"mean": -0.165, "standard_error": 0.071, "cells": 128, "mean_from_the_stack_with_no_layer": 0.048}, "r2SCAN": {"vacuum_step_hafnia_less_silica_eV": -2.137, "slab_gap_eV": 3.991, "highest_filled_state_shares": {"Si": 0.04, "O": 0.94, "Hf": 0.0, "Y": 0.02}, "lowest_empty_state_shares": {"Si": 0.0, "O": 0.41, "Hf": 0.56, "Y": 0.03}, "threshold_shift_V": 0.735, "largest_force_left_eV_per_angstrom": 0.09, "dopants": {"Y": {"effective_coordination_number": 4.39, "oxygen_bond_angstrom": 2.236, "share_of_its_oxygens_on_Si": 0.67, "share_of_its_oxygens_on_Hf": 0.61}}, "Si_O_Si_bridges": 42, "oxygens_on_one_Si": 12, "O_O_bonds": 0}, "structure_from_the_learned_potentials": {"cell_angstrom": [10.5, 10.5, 28.0], "elements": "Si O O Si Si Si Si O O Si Si O Si O O O O O O Si O O Si O O O O Si O Si O Si O O O O O O Si O O O Si O Si O Si Si O Si O Si Si O O Si O O O O O O O Si O Si O O O O O O O O O Hf Hf Hf O O O Hf O Hf O Hf O Hf Hf Hf O O O Hf O O Hf Hf O O Hf Hf O O O Hf O O Hf O O Hf O O O O O Hf Hf O O Hf O O Hf O O Hf Hf O O O O O O O O O O O Hf O O O Y O Y Y O O O O Y O", "tags": "0001100000110101011101100110010111110111010011111000110111100100101010101212122222122221221121121121212111221112112121221122122221112112112111221111111111", "positions_angstrom": [[0.76, 0.581, 6.089], [4.452, 4.374, 8.255], [8.65, 3.185, 6.978], [8.728, 1.725, 12.55], [10.082, 4.935, 10.645], [4.683, 7.5, 6.788], [5.706, 1.906, 6.181], [0.191, 9.733, 6.796], [2.17, 0.05, 5.436], [8.631, 1.666, 6.389], [6.281, 6.464, 10.762], [4.782, 7.031, 10.495], [9.533, 9.768, 7.938], [9.438, 7.099, 14.139], [4.379, 6.017, 6.176], [0.585, 4.042, 11.564], [1.183, 1.844, 7.014], [9.994, 0.954, 11.85], [8.762, 5.092, 11.608], [6.35, 10.422, 11.009], [5.341, 3.475, 5.917], [3.732, 1.264, 9.876], [7.64, 3.46, 14.559], [3.704, 10.429, 7.691], [3.813, 7.754, 8.144], [3.488, 10.167, 13.977], [0.141, 6.452, 10.432], [9.352, 4.511, 7.582], [2.787, 3.875, 6.278], [0.522, 6.973, 14.253], [4.206, 8.718, 5.798], [7.459, 4.133, 11.675], [10.178, 10.081, 9.394], [6.879, 4.024, 13.216], [5.807, 9.493, 12.162], [3.282, 1.956, 12.661], [7.197, 1.58, 5.639], [5.921, 8.491, 15.068], [3.295, 4.226, 9.4], [6.34, 4.788, 10.721], [8.646, 0.603, 7.631], [3.865, 3.59, 10.785], [1.56, 3.396, 7.226], [2.054, 3.38, 8.771], [3.418, 7.195, 9.65], [8.044, 2.64, 11.384], [0.896, 7.605, 11.288], [3.26, 1.266, 14.201], [2.258, 8.044, 10.46], [7.62, 7.162, 7.937], [9.89, 1.242, 5.396], [4.726, 0.668, 8.722], [4.15, 2.049, 11.246], [9.141, 2.908, 13.796], [8.622, 8.436, 7.934], [9.605, 10.128, 10.909], [7.196, 6.927, 9.486], [5.663, 1.448, 11.512], [7.461, 4.794, 15.493], [9.582, 4.357, 9.178], [0.354, 4.46, 6.946], [10.355, 8.842, 11.568], [4.675, 0.869, 5.462], [4.265, 4.461, 6.63], [7.976, 10.229, 10.798], [3.661, 10.243, 6.066], [2.743, 5.721, 9.61], [8.454, 5.859, 7.353], [1.272, 7.013, 12.772], [5.608, 1.663, 7.798], [5.751, 10.19, 9.509], [6.298, 7.531, 7.05], [7.295, 10.355, 16.848], [6.66, 1.623, 22.602], [7.664, 1.885, 18.228], [5.222, 1.622, 21.076], [5.984, 1.522, 16.944], [10.478, 5.117, 21.072], [6.335, 10.371, 20.789], [9.105, 5.116, 22.54], [3.809, 6.877, 20.597], [10.472, 1.621, 21.073], [2.275, 3.472, 16.862], [5.22, 8.623, 21.082], [3.807, 10.375, 20.594], [7.808, 10.37, 22.174], [9.067, 3.362, 20.589], [3.557, 6.869, 18.53], [7.81, 6.87, 22.174], [7.811, 3.367, 22.172], [4.782, 10.155, 16.874], [1.21, 8.206, 15.093], [3.849, 8.627, 22.554], [1.061, 5.166, 17.158], [7.748, 4.992, 18.477], [9.06, 6.872, 20.59], [3.52, 10.321, 18.484], [8.773, 10.485, 18.372], [1.408, 8.622, 22.601], [10.275, 5.095, 18.883], [2.558, 6.872, 22.179], [9.051, 3.338, 18.484], [6.344, 3.37, 20.781], [10.206, 1.632, 18.907], [4.596, 1.629, 15.059], [3.622, 3.397, 18.425], [1.094, 3.369, 20.781], [6.666, 5.118, 22.602], [1.117, 1.628, 16.956], [4.926, 1.548, 18.813], [7.726, 8.677, 18.687], [2.56, 3.37, 22.175], [7.12, 2.23, 15.417], [2.457, 5.122, 18.708], [1.087, 6.872, 20.788], [4.961, 8.604, 18.926], [1.085, 10.373, 20.788], [8.829, 6.902, 18.451], [2.556, 10.373, 22.178], [9.101, 8.622, 22.544], [4.88, 6.87, 16.935], [6.256, 8.625, 17.242], [3.851, 1.622, 22.55], [3.816, 3.368, 20.593], [6.217, 5.261, 17.235], [6.336, 6.873, 20.791], [1.414, 5.119, 22.601], [10.472, 8.622, 21.074], [5.227, 5.119, 21.077], [2.249, 10.162, 16.733], [5.201, 3.487, 17.066], [10.176, 8.632, 18.916], [9.057, 10.372, 20.587], [4.982, 5.188, 18.943], [2.415, 1.586, 18.496], [6.661, 8.621, 22.604], [1.806, 1.803, 14.808], [2.379, 8.623, 18.741], [1.408, 1.625, 22.603], [7.815, 0.707, 13.32], [0.881, 8.61, 17.251], [2.269, 6.918, 16.928], [3.854, 5.121, 22.546], [9.101, 1.616, 22.547], [0.851, 3.592, 13.592], [10.23, 10.434, 16.968], [7.384, 6.856, 14.237], [5.973, 10.464, 14.021], [0.917, 5.427, 14.868], [6.756, 6.852, 12.236], [10.261, 3.309, 16.838], [10.213, 6.863, 17.025], [3.435, 8.626, 15.395], [7.434, 6.973, 16.858]]}, "structure_after_r2SCAN": {"cell_angstrom": [10.5, 10.5, 28.0], "elements": "Si O O Si Si Si Si O O Si Si O Si O O O O O O Si O O Si O O O O Si O Si O Si O O O O O O Si O O O Si O Si O Si Si O Si O Si Si O O Si O O O O O O O Si O Si O O O O O O O O O Hf Hf Hf O O O Hf O Hf O Hf O Hf Hf Hf O O O Hf O O Hf Hf O O Hf Hf O O O Hf O O Hf O O Hf O O O O O Hf Hf O O Hf O O Hf O O Hf Hf O O O O O O O O O O O Hf O O O Y O Y Y O O O O Y O", "tags": "0001100000110101011101100110010111110111010011111000110111100100101010101212122222122221221121121121212111221112112121221122122221112112112111221111111111", "positions_angstrom": [[0.76, 0.581, 6.089], [4.452, 4.374, 8.255], [8.65, 3.185, 6.978], [8.892, 1.789, 12.306], [10.11, 5.003, 10.584], [4.683, 7.5, 6.788], [5.706, 1.906, 6.181], [0.191, 9.733, 6.796], [2.17, 0.05, 5.436], [8.631, 1.666, 6.389], [6.251, 6.405, 10.683], [4.748, 6.968, 10.474], [9.533, 9.768, 7.938], [9.652, 7.163, 13.924], [4.379, 6.017, 6.176], [0.68, 4.142, 11.446], [1.183, 1.844, 7.014], [10.178, 1.027, 11.656], [8.796, 5.106, 11.568], [6.486, 10.43, 10.897], [5.341, 3.475, 5.917], [3.756, 1.274, 9.871], [7.79, 3.452, 14.275], [3.704, 10.429, 7.691], [3.813, 7.754, 8.144], [3.709, 10.196, 13.754], [0.095, 6.534, 10.319], [9.352, 4.511, 7.582], [2.787, 3.875, 6.278], [0.725, 6.988, 14.022], [4.206, 8.718, 5.798], [7.522, 4.097, 11.475], [10.311, 10.057, 9.319], [6.895, 3.827, 12.97], [6.073, 9.458, 12.067], [3.357, 2.035, 12.573], [7.197, 1.58, 5.639], [6.162, 8.545, 14.807], [3.286, 4.24, 9.381], [6.407, 4.748, 10.522], [8.646, 0.603, 7.631], [3.937, 3.627, 10.741], [1.56, 3.396, 7.226], [2.054, 3.38, 8.771], [3.404, 7.186, 9.611], [8.184, 2.648, 11.114], [0.926, 7.656, 11.145], [3.412, 1.263, 14.053], [2.263, 8.116, 10.318], [7.62, 7.162, 7.937], [9.89, 1.242, 5.396], [4.726, 0.668, 8.722], [4.245, 2.088, 11.183], [9.292, 2.973, 13.53], [8.622, 8.436, 7.934], [9.729, 10.17, 10.813], [7.185, 6.966, 9.479], [5.741, 1.43, 11.458], [7.65, 4.815, 15.158], [9.582, 4.357, 9.178], [0.354, 4.46, 6.946], [10.418, 8.886, 11.532], [4.675, 0.869, 5.462], [4.265, 4.461, 6.63], [8.106, 10.297, 10.622], [3.661, 10.243, 6.066], [2.703, 5.724, 9.592], [8.454, 5.859, 7.353], [1.441, 6.994, 12.545], [5.608, 1.663, 7.798], [5.778, 10.183, 9.46], [6.298, 7.531, 7.05], [7.537, 10.381, 16.544], [6.9, 1.65, 22.256], [7.909, 1.899, 17.944], [5.462, 1.649, 20.73], [6.204, 1.543, 16.694], [10.718, 5.144, 20.726], [6.574, 10.398, 20.444], [9.345, 5.143, 22.194], [4.048, 6.904, 20.251], [10.712, 1.648, 20.727], [2.508, 3.505, 16.538], [5.46, 8.65, 20.736], [4.046, 10.402, 20.248], [8.047, 10.397, 21.828], [9.306, 3.389, 20.243], [3.803, 6.89, 18.192], [8.05, 6.897, 21.829], [8.051, 3.394, 21.826], [5.028, 10.175, 16.564], [1.45, 8.23, 14.808], [4.089, 8.654, 22.208], [1.301, 5.186, 16.844], [7.99, 5.007, 18.118], [9.3, 6.899, 20.244], [3.747, 10.334, 18.15], [9.012, 10.496, 18.042], [1.648, 8.649, 22.255], [10.512, 5.111, 18.552], [2.797, 6.899, 21.833], [9.28, 3.364, 18.145], [6.583, 3.397, 20.435], [10.461, 1.662, 18.562], [4.731, 1.682, 14.896], [3.843, 3.425, 18.088], [1.334, 3.396, 20.435], [6.906, 5.145, 22.256], [1.31, 1.631, 16.689], [5.16, 1.57, 18.515], [7.971, 8.692, 18.367], [2.799, 3.396, 21.83], [7.32, 2.232, 15.169], [2.7, 5.15, 18.392], [1.326, 6.898, 20.442], [5.199, 8.617, 18.594], [1.324, 10.4, 20.442], [9.073, 6.922, 18.113], [2.795, 10.4, 21.832], [9.341, 8.649, 22.199], [5.112, 6.89, 16.576], [6.496, 8.658, 16.931], [4.09, 1.649, 22.205], [4.056, 3.395, 20.247], [6.442, 5.288, 16.903], [6.575, 6.9, 20.445], [1.654, 5.146, 22.256], [10.711, 8.649, 20.728], [5.466, 5.146, 20.732], [2.49, 10.175, 16.441], [5.443, 3.516, 16.779], [10.413, 8.662, 18.581], [9.297, 10.399, 20.242], [5.232, 5.244, 18.609], [2.668, 1.614, 18.175], [6.901, 8.648, 22.258], [1.933, 1.738, 14.628], [2.617, 8.633, 18.431], [1.648, 1.652, 22.257], [8.02, 0.752, 13.092], [1.135, 8.641, 16.926], [2.522, 6.935, 16.601], [4.094, 5.148, 22.2], [9.34, 1.644, 22.201], [1.056, 3.58, 13.398], [10.457, 10.442, 16.642], [7.6, 6.938, 14.024], [6.19, 10.558, 13.854], [1.131, 5.451, 14.626], [6.685, 6.71, 12.181], [10.482, 3.338, 16.498], [10.46, 6.886, 16.708], [3.703, 8.553, 15.05], [7.673, 6.996, 16.54]]}, "run_times": ["melt and quench of 2 cells with the learned potential PET-MAD, 64 runs (154 atoms): 2,004 to 4,438 s each on 4 vCPUs (AMD EPYC, Intel Xeon).", "r²SCAN relaxation, 128 runs (154 atoms): 98 to 738 s each on 16 vCPUs (AMD EPYC, Intel Xeon).", "HSE06 single point, 4 runs (154 atoms): 364 to 607 s each on 16 vCPUs (AMD EPYC)."]}